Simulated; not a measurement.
{"formula": "BaDy2PdO5", "space_group": "P4/mbm", "property": "point defect", "of": {"defect": "Mg on Dy's site"}, "method": {"name": "HSE06 supercell at one k-point, with the atoms held where r²SCAN left them after a search in PBEsol, and corrected for its size", "program": "VASP 6.6.1, with our DFT code for the band gap and the permittivities, and pydefect 0.10.1 for the correction", "known_error": "Only two deep acceptors' levels were checked, which were 0.06 and 0.13 eV deeper than measured; it binds localised holes less deeply than our study in r²SCAN, by up to 2 eV in the widest gaps."}, "notes": ["Charges from +1 to −1 were calculated, in a supercell of 72 atoms whose images lie 10.9 Å apart. There, at one mean-value k-point, away from Γ, VASP relaxed eight defect structures with PBEsol, and then, with r²SCAN, the best at each charge that the defect held. A relaxation stops, often at its first step in the second functional, once it is predicted to gain under 4 meV more in the first or 8 meV in the second, and that gain is counted. One that runs out of steps may have up to 50 meV left. The size correction (after Kumagai and Oba) uses a static permittivity of 23.", "Only the nearest neighbours are listed, so longer bonds may be left out.", "In such a compound of Pd, HSE06's gap may be too wide as well as too narrow, and the levels' depths err with it.", "The remaining notes are on the crystal's structure and ground state.", "Dy is calculated as trivalent, with its 4f electrons held in the core, so their moment and levels are left out. Its PAW file is pslibrary's, regenerated with an added f projector that was set by agreement with VASP.", "The gap in r²SCAN is usually too narrow, but the 4f levels that are left out, above all Pr's and Tb's, can really lie inside a wide gap, and make the real one narrower still."], "caution": "Some of these results are doubtful; see the notes after them.", "values": {"host_band_gap_eV": 3.89, "stable_charges": [0, -1], "further_charges_may_be_stable": true, "transition_levels": [{"charges": "0/-1", "above_valence_band_eV": null, "below_conduction_band_eV": null}]}, "structure": {"cell": {"a": 6.512, "c": 5.855}, "sites": [["Ba", "2a", 0, 0, 0], ["Dy", "4h", 0.1731, 0.6731, 0.5], ["Pd", "2d", 0, 0.5, 0], ["O", "2b", 0, 0, 0.5], ["O", "8k", 0.3591, 0.8591, 0.259]], "relaxed_in": "r²SCAN", "starting_structure": "a measured one from the Crystallography Open Database"}, "ground_state": {"method": "r²SCAN", "program": "our DFT code", "energy_above_hull_meV_per_atom": 0, "magnetic_order_without_4f_moments": "none"}, "notes_on_the_results": {"notes": ["VASP then ran HSE06 on two of the defect's structures and on the perfect cell, with the atoms held. Those are the states that were stable in r²SCAN or might become so, and the hybrid hasn't tested any other charge. The valence-band top is the perfect cell's highest level, moved by r²SCAN's step from its k-point to the true top, and the gap of 3.9 eV is HSE06's by our DFT code. The 4f electrons of Dy are held in the core, so any band edge, level or trapping that they would bring is left out.", "As the Fermi level rises through the gap, the defect's charge goes from 0 to −1. (0/−1) isn't settled: at a charge of 0, the study in r²SCAN, with self-interaction taken out, traps its hole, and the hybrid binds it less than that study does, and by under 0.6 eV if at all, on a structure from that study. It isn't known whether the defect can turn positive.", "Counting from the valence-band top, the study from r²SCAN's energies, in the same gap, has (0/−1) at 0.64 eV. That study's energy at a charge of 0 isn't plain r²SCAN's, whose self-interaction tends to spread a carrier. The trapped hole's energy is taken from its orbital, as calculated in the same structure without that carrier.", "At a charge of −1, it has 6 O at 2.04 to 2.63 Å, where Dy had 8 O at 2.22 to 2.49 Å (of which 2 O are now 2.80 to 2.85 Å away), and lies 0.3 Å off the site.", "With self-interaction taken out, the study in r²SCAN traps a hole 0.64 eV from the valence-band top, at a charge of 0. Methods can differ by half an eV or more on such a carrier, even on one structure.", "These further numbers aren't settled. A state at a charge of 0 isn't counted, since a carrier is bound less than in r²SCAN with its self-interaction taken out. If it is counted, then by HSE06's own states, at 0 and −1, (0/−1) lies 0.38 eV above the valence-band top.", "No starting structure put a second hole into the first one's distortion, so a state with two may lie lower than any here, which would deepen its level or add one."]}, "run_times": {"this_property": ["Our DFT code, r²SCAN single point (18 atoms, 36 k-points): 13 s on 4 vCPUs (Intel Xeon).", "Our DFT code, HSE06 single point with band energies (18 atoms, 36 k-points, bands at 6 k-points): 2.6 min on 16 vCPUs (Intel Xeon).", "Our DFT code, r²SCAN single point with band energies (18 atoms, 5×5×5 k-mesh, bands at 4 k-points): 21 s on 4 vCPUs (Intel Xeon).", "Our DFT code, r²SCAN DFPT Γ-point phonons, permittivity and Born charges with their ground state (18 atoms, 54 k-points, 96-point k-mesh for the field's response in a reduced basis): 4.4 min on 16 vCPUs (AMD EPYC).", "pydefect, finite-size charge corrections, 17 runs: 2 to 4 s each on 4 vCPUs, summing to 46 s.", "Its runs, timed or not, include those on the perfect crystal, and the semilocal search for the defect's structures."]}}